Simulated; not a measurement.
{"defect": "a vacancy of O", "passivant": "Cl", "place": "0.3 Å into the amorphous HfO₂ from interface 1, the upper (001) face of Si under HfO₂", "stack": "HfO₂ on Si(001)", "series": ["the passivants of one O vacancy (at O105, a vacancy of O) in a stack of HfO₂ on Si(001), by the passivant"], "model": "The clean cell has 237 atoms and is 10.9 × 10.9 Å in the plane. It repeats 17 Å of Si and 14 Å of amorphous HfO₂, with no vacuum. The cell is a periodic stack of 17 Å of Si(001), at its own r²SCAN lattice in the plane, and 14 Å of amorphous HfO₂, of about 10.0 g/cm³. The channel's two faces have 24 Si–O and 4 Si–H bonds, and 2 Si–Si between their own atoms. The film has just enough oxygen to close every shell. The learned potentials NEP89 and PET-MAD melted the film and cooled it over about 160 ps, with restraints that kept the faces' chosen bonds, the layers and a small dipole, and kept it from crystallising. It was chosen from several such quenches for a clean gap and a weak field in the channel, in r²SCAN. r²SCAN made and undid 24 defects in it, to let it settle, and relaxed its atoms and its period. A real interface has many local structures, and this is only one model.", "method": "Plane-wave PAW DFT in our DFT code, with waves that fade out about a cutoff of 510 eV and end at 561, the one k-point (¼, ¼, ¼) and 0.01 eV of Gaussian smearing. The meta-GGA r²SCAN and the screened hybrid HSE06 each relaxed all the atoms, at a fixed lattice. The learned potential PET-MAD, which knows no charge, relaxed 52 starts of the bare defect and 46 with the passivant, and proposed their forms. Rough neutral single points, and then the relaxed states' orbitals, suggested which charges could be stable with the Fermi level between about -1.6 and 2.7 eV on HSE06's scale below. No charge past ±4 was tried, nor past ±2 in a cell that differs from the clean one only by an O atom or an added H. r²SCAN relaxed the likeliest forms, and any that were built by rule, with the charge +2, +1, 0, −1 or −2 when bare and +1, 0 or −1 with the passivant. In each charge that the bare defect or the passivated one held, it also relaxed any new form among the lowest two that another learned potential found from those forms and 32 or more distortions. For the bare and the passivated defect that search had two rounds, whose starts and forms are counted together, repeats included. The second had more and other distortions, and handed up to twice as many forms to r²SCAN. HSE06 relaxed the lowest of them, and further starts. Each charge's lowest state was then solved again with a free spin and a search for lower electronic states. A charge counts only if it stays at the defect, and its periodic images are removed by this study's own solution of Komsa and Pasquarello's model for layered dielectrics. The single points are only of the charges that HSE06 holds. So small a cell can't show a shallow level. A layer's band edges are calculated apart, in the same functional on a k-mesh, and lined up by the potential at its inner atoms. They are the bulk material's, and lack a thin layer's confinement, though a monolayer's are those of the lone sheet. A crystal's have r²SCAN's shift from spin–orbit coupling, which nothing else has, and a glass's lie in the tails of its bands. No energy has vibrations or temperature.", "known_errors": "Against 10 measured activation energies of H₂'s reaction with dangling bonds and of the H's loss, with zero-point terms, HSE06 was 0.35 eV off on average (16% of their size). That missed our marks, but beat predicting no change between like cases. The others' mean misses were: HISS 0.36 eV (17%), r²SCAN 0.39 eV (18%). At the Si and Ge of a channel, its barriers counted from H₂ in the gas were on average 0.33 eV too low (21%), and its energies to free an H atom 0.48 eV too high (18%). Some of the measured barriers count from H₂ dissolved in the oxide, which could move that first error by 0.1 eV (6%) either way. Those are all in Si, SiGe, SiC or SiO₂, and no other material's, passivant's or step's energy was checked. r²SCAN's anharmonic X–H stretches were on average 2.6% from 12 measured ones, some of them on free surfaces. That failed our check, as it did no better between like cases than predicting no change. Against 10 measured levels of dangling bonds at Si and SiC under SiO₂, HSE06 was 0.58 eV off on average (28% of the gap). That failed our check, as it did no better between like cases than predicting no change. On Si its +1/0 levels were on average 0.31 eV too low (28%), and its 0/−1 levels 0.13 eV too high (12%). On SiC those of a C adatom over a second-layer C, which may not be the measured centre, were 2.01 eV too high (62%). Against 46 measured levels of main-group defects in bulk crystals, placed in the middle of such stacks' channels, HSE06 gave a value for 43, and was 0.13 eV off on average (7% of the gap). That missed our marks, but beat predicting no change between like cases. Against 24 measured levels of transition metals placed likewise, HSE06 was 0.18 eV off on average (13% of the gap). That passed our check. Against 9 measured levels in insulators, which are less surely assigned, HSE06 gave a value for 7, and was 0.54 eV off on average (8% of the insulator's calculated gap), mostly too low. That missed our marks, but beat predicting no change between like cases. Against 36 measured valence offsets at insulators, HSE06 was 0.73 eV off on average (36% of their size), mostly too low. That missed our marks, but beat predicting no change between like cases. HSE06's isotropic hyperfine couplings were a median of 22% from 9 measured ones. That missed our marks, but beat predicting no change between like cases. This stack's HSE06 barrier for holes from Si into amorphous HfO₂, as a mean over its interfaces, is 0.20 eV (8%) under the median of 6 laboratories' measurements, which span 0.6 eV. This stack's HSE06 barrier for electrons from the valence edge of Si into amorphous HfO₂, as a mean over its interfaces, is 0.07 eV (2%) under one laboratory's measurement. A 4×4 k-mesh moved r²SCAN's formation energies of seven defects by up to 0.03 eV (about 1%) in a stack on Si that is 12 Å wide, and a Si vacancy's by 0.18 eV (about 5%) in one of 11 Å. The search for forms had one round unless the method says two, and it can miss a lower one, above all in a glass. After one round, a harder search put some charge over 0.1 eV lower in r²SCAN in 18 of 70 random defects, by 0.55 eV on average (19% of those formation energies) and up to 1.3. After two, a third round did so in 8 of 50 others, by 0.47 eV on average (23% of those formation energies) and up to 1.0. A state with fewer than two unpaired electrons had our DFT code's light search for lower electronic states, and its standard one lowered none of 180 such states. In 139 defects, VASP's r²SCAN levels on the same structures differed by 0.02 eV on average (0.8% of the first layer's HSE06 gap). In 73 cases drawn at random, a wider search from another seed found a passivated form over 0.1 eV lower in r²SCAN for 21, by up to 3.44 eV (74% of its binding energy). In 69 cases, VASP's r²SCAN binding energy on the same structures differed by 0.03 eV on average (0.5%).", "notes": ["In HSE06's charge +1 the passivated vacancy has moved or spread, by the test that the bare one has. Such a charge's energies and levels include that rearrangement.", "Where a charge has rebonded, that goes into its binding and reaction energies too.", "At a level outside the gap of Si, one of the two charges would in time give its carrier to those bands. It stays at the defect here, since this thin cell's gap is wider or its own atoms hold it.", "Bare: In HSE06's charge 0 every held start rebonded, so that the defect left the site at which it was made, or spread into the glass. A level to a charge that stayed includes that rearrangement, which needn't be undone when the carrier returns.", "Bare: In r²SCAN charge 0 lies 0.18 eV lower, by its relaxation alone, once the defect has moved to a site nearby, which r²SCAN's values leave out and the other functionals' include. So its levels and U with that charge don't compare with theirs.", "Bare: In charge 0 the atoms ended in different forms in HSE06 and r²SCAN, so part of their difference is one of structure.", "Bare: No vacancy was annealed. An ionic glass can close up around an ionised one, so charge +2 may reach lower forms, which would raise its levels. In two bulk cells of amorphous IGZO, anneals gained 0.5 to 0.9 eV, though much of that may have been the glass's own ageing.", "Bare: The defect may have further levels in its own layer's wider gap, since a charge whose orbital lies in the bands of Si can't be kept on it here.", "With the passivant: In HSE06 these atoms have left their sites in the clean stack, by up to 3.7 Å: in charge +1, O109 and O144. The energies and levels of such a charge include that rearrangement.", "With the passivant: In HSE06's charge +1 the stack has rebonded well beyond the defect, and an atom over 5 Å away has moved by over 1 Å. Its energy and levels include that rearrangement.", "With the passivant: The defect may have further levels in its own layer's wider gap, since a charge whose orbital lies in the bands of Si can't be kept on it here.", "Bare: In a separate study of the same states, a cell of twice the area moved HSE06's level +1/0 by +0.16 eV (14% of the gap). So the levels aren't converged to better than that."], "conventions": "Edges, levels and orbitals count from each functional's own valence edge of Si, where that layer comes nearest to the bare defect. A built-in field makes that edge vary with depth, which moves any energy that changes the charge. A binding energy is what it takes to remove the passivant, and a reaction energy is negative where passivation gives energy off. An energy at an edge or at mid-gap has the Fermi level there in Si, and each defect in its lowest held charge. Atoms keep their numbers in the clean stack, added ones follow those, and z runs across the layers. Each near atom is at its periodic image nearest the defect, so a bond may cross the cell's edge. An IAO charge is an atom's charge in our DFT code's intrinsic atomic orbitals.", "band_edges_eV": {"HSE06": {"Si": {"valence": 0.0, "conduction": 1.13}, "amorphous HfO₂": {"valence": -2.18, "conduction": 3.37}}, "HISS": {"Si": {"valence": 0.0, "conduction": 1.41}, "amorphous HfO₂": {"valence": -2.5, "conduction": 3.85}}, "TASK": {"Si": {"valence": 0.0, "conduction": 1.0}, "amorphous HfO₂": {"valence": -1.91, "conduction": 3.41}}, "r²SCAN": {"Si": {"valence": 0.0, "conduction": 0.76}, "amorphous HfO₂": {"valence": -1.67, "conduction": 2.77}}, "G₀W₀ from HSE06, in the bulk crystal, on HSE06's scale, with no like correction to the defect's levels": {"known_error": "G₀W₀'s edges aren't shown to be better than the hybrids'. It has no vertex terms or vibrations, its gap of Si is 1.41 eV, or 26% over the 1.12 measured at room temperature, and a start from r²SCAN made seven crystals' gaps 6 to 15% narrower.", "Si": {"valence": -0.55, "conduction": 0.86}}}, "binding_energy_eV": {"against a free Cl atom": {"with both in charge +1": {"HSE06": 4.86, "HISS": 4.96, "r²SCAN": 5.13}, "at the valence edge": {"HSE06": 4.33, "HISS": 4.6, "r²SCAN": 4.68}, "at mid-gap": {"HSE06": 3.76, "HISS": 3.89, "r²SCAN": 4.3}, "at the conduction edge": {"HSE06": 3.2, "HISS": 3.19, "r²SCAN": 3.92}}}, "reaction_energy_at_mid-gap_eV": {"exchanging atoms with Cl₂ molecules": {"HSE06": -2.46, "HISS": -2.69, "r²SCAN": -3.01}, "from HCl, giving off 1/2 H₂": {"HSE06": -1.48, "HISS": -1.67, "r²SCAN": -2.04}}, "effect on the gap of Si": {"bare, it is neutral across the gap; with the passivant, it has the charge +1 across the gap, as a fixed charge or an ionised donor": ["HSE06", "HISS", "TASK", "r²SCAN"]}, "lowest_held_charges_as_the_Fermi_level_rises_through_that_gap": {"bare": {"HSE06": ["0"], "HISS": ["0"], "TASK": ["0"], "r²SCAN": ["0"]}, "passivated": {"HSE06": ["+1"], "HISS": ["+1"], "TASK": ["+1"], "r²SCAN": ["+1"]}}, "charge_transition_levels_eV": {"bare": {"+2/+1, which are never the lowest together in HSE06": {"HSE06": 0.12, "HISS": 0.26, "TASK": -0.2, "r²SCAN": -0.17}, "+2/0": {"HSE06": -0.21, "HISS": -0.05, "TASK": -0.49, "r²SCAN": -0.31}}, "passivated": {"+1/−1": {"HSE06": 1.33, "HISS": 1.58, "TASK": 1.18, "r²SCAN": 1.13}}}, "agreement_of_the_functionals": {"spread_of_the_binding_energy_at_mid-gap": "0.54 eV, or 14% of HSE06's binding energy", "all_give_the_reaction_with_the_elements_one_sign": true}, "bare_at_mid-gap_in_HSE06": [{"charge": "0", "net_spin_moment_mu_B": 0, "atoms": [{"atom": "Si98", "bonds_angstrom": {"O109": 1.679, "Si90": 2.353, "Si89": 2.359, "Si103": 2.395}, "bond_angles_degrees": [104.7, 105.0, 105.3, 110.4, 112.3, 117.9], "iao_charge": 0.48, "iao_charge_in_the_clean_stack": 1.03}, {"atom": "Si103", "bonds_angstrom": {"O114": 1.63, "Si93": 2.391, "Si98": 2.395, "Si92": 2.421}, "bond_angles_degrees": [98.1, 101.7, 106.1, 107.0, 117.3, 125.1], "iao_charge": 0.59, "iao_charge_in_the_clean_stack": 1.05}, {"atom": "Hf138", "bonds_angstrom": {"O144": 2.032, "O177": 2.081, "O114": 2.13, "O200": 2.203, "O226": 2.208, "O214": 2.248, "O109": 2.547, "O189": 2.594}, "iao_charge": 1.56, "iao_charge_in_the_clean_stack": 1.54}, {"atom": "O114", "bonds_angstrom": {"Si103": 1.63, "Hf138": 2.13}, "bond_angles_degrees": [136.5], "iao_charge": -0.89, "iao_charge_in_the_clean_stack": -0.88}, {"atom": "Hf154", "bonds_angstrom": {"O191": 1.977, "O173": 1.985, "O115": 2.003, "O192": 2.114, "O132": 2.185, "O112": 2.302}, "iao_charge": 1.55, "iao_charge_in_the_clean_stack": 1.58}, {"atom": "Hf163", "bonds_angstrom": {"O201": 1.965, "O199": 2.029, "O214": 2.109, "O177": 2.123, "O195": 2.188, "O191": 2.195}, "iao_charge": 1.58, "iao_charge_in_the_clean_stack": 1.58}], "distances_across_the_defect_angstrom": {"Si98–Si103": 2.39, "Si103–Hf138": 3.5, "Si98–Hf138": 3.64}, "new_bonds_angstrom": {"Si98–Si103": 2.39, "O114–Hf138": 2.13, "Hf179–O181": 2.61}, "broken_bonds_angstrom": {"O114–Hf154": 3.98, "O114–Hf163": 3.19}, "largest_move_of_a_host_atom_angstrom": {"within 5 Å": 1.47, "beyond": 0.36}, "included_correction_for_periodic_images_eV": 0.0}], "passivated_in_HSE06": [{"charge": "+1", "net_spin_moment_mu_B": 0, "atoms": [{"atom": "Cl238", "bonds_angstrom": {"Si98": 2.164, "Hf138": 2.786}, "bond_angles_degrees": [115.9], "iao_charge": -0.23}, {"atom": "Si97", "bonds_angstrom": {"O108": 1.63, "O109": 1.743, "Si94": 2.334, "Si91": 2.378}, "bond_angles_degrees": [87.4, 110.9, 111.1, 113.0, 113.3, 118.5], "iao_charge": 0.98, "iao_charge_in_the_clean_stack": 0.97}, {"atom": "O106", "bonds_angstrom": {"Si104": 1.616, "Hf236": 1.977}, "bond_angles_degrees": [144.2], "iao_charge": -0.84, "iao_charge_in_the_clean_stack": -0.84}, {"atom": "O109", "bonds_angstrom": {"Si98": 1.673, "Si97": 1.743, "Hf141": 2.318}, "bond_angles_degrees": [99.5, 124.6, 135.2], "iao_charge": -0.84, "iao_charge_in_the_clean_stack": -0.85}, {"atom": "Hf138", "bonds_angstrom": {"O177": 1.961, "O226": 2.041, "O189": 2.13, "O144": 2.178, "O200": 2.181, "O214": 2.254, "Cl238": 2.786}, "iao_charge": 1.49, "iao_charge_in_the_clean_stack": 1.54}, {"atom": "Hf135", "bonds_angstrom": {"O193": 1.943, "O194": 2.021, "O234": 2.084, "O132": 2.195, "O229": 2.208, "O178": 2.33, "O191": 2.468}, "iao_charge": 1.54, "iao_charge_in_the_clean_stack": 1.6}, {"atom": "O237", "bonds_angstrom": {"Hf220": 2.027, "Hf206": 2.028, "Hf223": 2.07}, "bond_angles_degrees": [114.8, 118.4, 126.7], "iao_charge": -0.74, "iao_charge_in_the_clean_stack": -0.8}, {"atom": "O144", "bonds_angstrom": {"Hf224": 2.076, "Hf141": 2.1, "Hf138": 2.178}, "bond_angles_degrees": [101.4, 107.3, 108.3], "iao_charge": -0.79, "iao_charge_in_the_clean_stack": -0.81}], "new_bonds_angstrom": {"Si97–O109": 1.74, "Si98–Cl238": 2.16, "Si103–O115": 1.73, "Hf135–O191": 2.47, "Hf138–Cl238": 2.79, "Hf141–O144": 2.1, "O144–Hf224": 2.08, "Hf146–O203": 2.57, "Hf148–O221": 2.22, "Hf148–O226": 2.38, "O162–Hf205": 2.2, "Hf179–O181": 2.63, "Hf223–O237": 2.07}, "broken_bonds_angstrom": {"Si97–O106": 3.06, "O109–Hf138": 4.36, "Hf135–O237": 3.8, "O144–Hf171": 4.39, "O144–Hf182": 5.82, "Hf148–O162": 3.67, "Hf148–O189": 3.59, "Hf166–O177": 3.27, "Hf205–O237": 3.67, "Hf220–O221": 3.15}, "largest_move_of_a_host_atom_angstrom": {"within 5 Å": 3.72, "beyond": 1.43}, "included_correction_for_periodic_images_eV": 0.0, "near_atoms_angstrom": {"Cl238": [0.0, 0.0, 0.0], "Si98": [-0.82, -1.3, -1.52], "Hf138": [0.9, -1.25, 2.32], "O144": [-0.04, -2.79, 1.11], "O109": [-1.95, -2.3, -0.8], "O114": [2.45, 1.89, 0.65], "O189": [-1.19, -1.25, 2.72], "O177": [2.73, -0.87, 1.73], "O214": [1.31, 0.86, 3.0], "Si89": [-2.05, 0.27, -2.68], "Si103": [2.55, 2.02, -1.0], "O110": [-3.26, 1.39, 0.29], "Si99": [-2.93, 1.92, -1.21], "Si90": [0.79, -2.68, -2.46], "Hf141": [-2.11, -2.7, 1.48], "Si92": [0.7, 2.87, -2.37], "Si100": [-1.25, 3.7, -1.29], "O226": [1.49, -3.08, 3.01], "O200": [0.7, -1.24, 4.49], "Si97": [-3.09, -3.49, -1.38], "Hf224": [0.44, -4.64, 1.92], "O108": [-3.55, -3.7, 0.18], "O191": [3.24, 3.06, 2.99], "O193": [1.06, 3.55, 4.58], "Si94": [-4.8, -2.49, -2.62], "Si91": [-2.05, -5.31, -2.5], "O132": [2.21, -5.44, 2.86], "Si104": [4.75, 4.29, -1.61], "Hf236": [-4.9, -4.9, 1.09], "O229": [2.52, -4.11, 5.18], "Hf135": [2.67, 4.6, 4.83], "O106": [-5.22, 5.29, -0.73], "Hf220": [3.94, -2.68, 6.25], "O234": [4.5, 3.71, 5.28], "O178": [4.58, -5.22, 4.02], "O194": [2.22, 4.57, 6.8], "O237": [3.3, -3.91, 7.73], "Hf206": [1.46, -4.73, 7.91], "Hf223": [4.69, -4.25, 9.23]}}, {"charge": "−1", "net_spin_moment_mu_B": 0, "atoms": [{"atom": "Cl238", "bonds_angstrom": {"Hf138": 2.673}, "iao_charge": -0.4}, {"atom": "Si97", "bonds_angstrom": {"O108": 1.669, "Si94": 2.325, "Si91": 2.365, "Si98": 2.444}, "bond_angles_degrees": [101.2, 104.6, 105.3, 109.4, 113.9, 121.4], "iao_charge": 0.5, "iao_charge_in_the_clean_stack": 0.97}, {"atom": "O106", "bonds_angstrom": {"Si104": 1.618, "Hf236": 2.03}, "bond_angles_degrees": [144.3], "iao_charge": -0.86, "iao_charge_in_the_clean_stack": -0.84}, {"atom": "O123", "bonds_angstrom": {"Si5": 1.637, "Hf169": 2.071}, "bond_angles_degrees": [135.8], "iao_charge": -0.87, "iao_charge_in_the_clean_stack": -0.88}, {"atom": "Hf211", "bonds_angstrom": {"O181": 1.985, "O184": 1.995, "O175": 2.053, "O131": 2.058, "O202": 2.087}, "iao_charge": 1.54, "iao_charge_in_the_clean_stack": 1.56}], "new_bonds_angstrom": {"Si97–Si98": 2.44, "Si103–O115": 1.81, "Hf138–Cl238": 2.67}, "broken_bonds_angstrom": {"Si97–O106": 3.1, "O123–Hf211": 2.91}, "largest_move_of_a_host_atom_angstrom": {"within 5 Å": 1.25, "beyond": 1.11}, "included_correction_for_periodic_images_eV": 0.03}], "higher_forms_with_the_passivant": {"charge +1": {"r²SCAN": [{"eV_higher": 0.4, "net_spin_moment_mu_B": 0, "new_bonds_angstrom": {"Si97–O109": 1.68, "Si98–O144": 1.71, "Si98–Cl238": 2.47, "Si103–O115": 1.79, "Si103–Cl238": 2.49, "O128–Hf217": 2.64, "O131–Hf215": 2.73, "Hf138–Cl238": 2.76, "Hf141–O144": 2.08, "Hf171–O214": 2.36}, "broken_bonds_angstrom": {"Si97–O106": 2.87, "O109–Hf138": 4.42, "O128–Hf215": 2.97, "Hf136–O214": 3.56, "O144–Hf171": 4.15, "O144–Hf182": 5.18, "Hf163–O214": 3.92, "Hf166–O177": 3.13}}, {"eV_higher": 0.79, "net_spin_moment_mu_B": 0, "new_bonds_angstrom": {"Si98–Cl238": 2.15, "Si103–O115": 1.75, "Hf138–Cl238": 2.77}, "broken_bonds_angstrom": {"O109–Hf138": 3.5}}]}, "charge −1": {"HSE06": [{"eV_higher": 0.1, "net_spin_moment_mu_B": 0, "new_bonds_angstrom": {"Si97–Si98": 2.42, "Si103–Cl238": 2.15, "Hf138–Cl238": 2.81}, "broken_bonds_angstrom": {"Si97–O106": 2.93, "O109–Hf138": 3.05}}], "r²SCAN": [{"eV_higher": 0.09, "net_spin_moment_mu_B": 0, "new_bonds_angstrom": {"Si97–Si98": 2.42, "Si103–Cl238": 2.16, "Hf138–Cl238": 2.79}, "broken_bonds_angstrom": {"Si97–O106": 2.92, "O109–Hf138": 3.01}}, {"eV_higher": 0.55, "net_spin_moment_mu_B": 0, "new_bonds_angstrom": {"Si97–Si98": 2.44, "Si103–O115": 1.71, "Si103–O195": 1.68, "Hf138–Cl238": 2.49}, "broken_bonds_angstrom": {"Si92–Si103": 3.74, "Si97–O106": 3.02, "Hf142–O195": 3.95}}, {"eV_higher": 1.23, "net_spin_moment_mu_B": 0, "new_bonds_angstrom": {"Si97–O109": 1.68, "Si98–Cl238": 2.43, "Si103–O115": 1.76, "Hf138–Cl238": 2.67}, "broken_bonds_angstrom": {"Si97–O106": 2.77, "O109–Hf138": 4.46, "O123–Hf211": 2.99}}]}}, "charges_tried_and_not_held_with_the_passivant": {"r²SCAN": {"0": "an electron lay in the stack's own empty states, wholly or in part"}}, "run_times": ["r²SCAN relaxation in our DFT code, 36 runs (236 to 237 atoms): 120 to 699 s each on 16 vCPUs (AMD EPYC, AMD EPYC 9755, Intel Xeon, Intel Xeon 6975P-C).", "search of the defect's forms with the learned potential PET-MAD, 4 runs (236 to 237 atoms): 185 to 538 s each on 16 vCPUs (AMD EPYC, Intel Xeon).", "r²SCAN single point with a search for lower states in our DFT code, 7 runs (236 to 237 atoms): 243 to 1,202 s each on 16 vCPUs (AMD EPYC, Intel Xeon).", "r²SCAN rough single points on the proposed forms in our DFT code, 9 runs (236 to 237 atoms): 31 to 413 s each on 16 vCPUs (AMD EPYC, Intel Xeon).", "relaxations with a learned potential, and not DFT, 10 runs (236 to 237 atoms): 8 to 13 s each on one shared H100.", "HSE06 relaxation in our DFT code, 6 runs (236 to 237 atoms): 712 to 3,114 s each on 16 vCPUs (AMD EPYC, AMD EPYC 9755, Intel Xeon, Intel Xeon 6975P-C).", "HSE06 single point with a search for lower states in our DFT code, 6 runs (236 to 237 atoms): 1,194 to 4,140 s each on 32 vCPUs (AMD EPYC, AMD EPYC 9755).", "HSE06 relaxation in our DFT code (236 atoms): 1,188 s on 32 vCPUs (AMD EPYC 9755).", "HISS single point with a search for lower states in our DFT code, 3 runs (236 atoms): 79 to 86 s each on one H100.", "HISS single point with a search for lower states in our DFT code, 3 runs (237 atoms): 1,348 to 1,511 s each on 32 vCPUs (AMD EPYC).", "TASK single point with a search for lower states in our DFT code, 3 runs (236 atoms): 17 to 27 s each on one H100.", "TASK single point with a search for lower states in our DFT code, 3 runs (237 atoms): 240 to 1,767 s each on 16 vCPUs (AMD EPYC, Intel Xeon)."]}